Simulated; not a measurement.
{"formula": "BaSrSn4", "space_group": "F-43m", "property": "orbital make-up of the electronic states", "method": {"name": "r²SCAN, with Löwdin's projections of the states", "program": "our DFT code", "known_error": "In our tests on 61 crystals, our DFT code and VASP agreed within 0.05 eV on a centre and 1 point on a share nine times in ten, but another choice of orbitals often changes a share by 10 to 60% of itself, and typically moves a centre by 0.1 eV, or by 0.3 for an early metal's d and 0.7 for a metal's p."}, "notes": ["Our DFT code projects the states on free atoms' orbitals, made orthogonal by Löwdin's method, and our own script averages over energy, so counts and shares are approximate.", "A shell's centre is the mean energy of the middle 80% of its filled states, over all its element's atoms, and its marks are the means around their 10% and 90% points. Its count includes its share of the bonds, so a formally empty shell has one too.", "Energies are from the Fermi level, and states are counted down to −17 eV. A shell may have gaps between its marks, so its centre is a mean and needn't be a level. Weight in a distant band can pull a mark far out, and the centre too.", "Densities of states are of both spins, and are converged to about 5%, except beside narrow peaks and in dips. Those at the Fermi level are averaged over about 0.1 eV, so beside a steep edge they take in its tail.", "The rest of the states lies in shells that aren't named, such as most elements' outer s, or in no orbital, as between the atoms. Most metals' empty p shells aren't projected on, so their neighbours' counts and shares take in part of that weight.", "The empty d shells of Ba and Sr are projected on for the shares, and not for the counts.", "The d shells of Ba and Sr are wide enough to take in part of the neighbours' states, so their weight at the Fermi level can be too high.", "These states are calculated without spin–orbit coupling, which would split Ba 5p and Sn 5p."], "caution": "The crystal's structure or ground state is in some doubt; see the notes after the results.", "structure": {"cell": {"a": 9.141}, "sites": [["Ba", "4a", 0, 0, 0], ["Sr", "4c", 0.25, 0.25, 0.25], ["Sn", "16e", 0.6306, 0.6306, 0.6306]], "relaxed_in": "r²SCAN", "starting_structure": "a calculated one from the Alexandria database"}, "values": {"filled_shells": {"Ba 5p": {"electrons_per_atom": 6.0, "centre_eV": -14.35, "lower_mark_eV": -14.4, "upper_mark_eV": -14.2}, "Sn 5s": {"electrons_per_atom": 1.7, "centre_eV": -6.8, "lower_mark_eV": -9.8, "upper_mark_eV": -2.0}, "Sn 5p": {"electrons_per_atom": 2.9, "centre_eV": -2.65, "lower_mark_eV": -7.4, "upper_mark_eV": -0.7}}, "states_at_the_fermi_level_per_eV_per_atom": 0.084, "mean_states_per_eV_per_atom_in_ranges_from_the_fermi_level": {"−1.5 to 0 eV": 0.49, "−0.3 to 0 eV": 0.28, "0 to 0.3 eV": 0.074, "0 to 1.5 eV": 0.53}, "shares_at_the_fermi_level_percent": {"Sn 5p": 58, "Sn 5s": 18, "Ba 5d": 11, "Sr 4d": 5, "the rest": 7}, "states_at_the_fermi_level_per_eV_per_atom_of_its_element": {"Ba 5d": 0.056, "Sr 4d": 0.025, "Sn 5s": 0.023, "Sn 5p": 0.073}}, "ground_state": {"method": "r²SCAN", "program": "our DFT code", "energy_above_hull_meV_per_atom": 134, "magnetic_order": "none"}, "notes_on_the_results": {"notes": ["Within 1.5 eV of the Fermi level the density of states, per eV and atom and averaged over about 0.1 eV, is highest (0.97) at +1.45 eV. Within 1.5 eV of the Fermi level it is lowest (0.024) at +0.05 eV.", "The remaining notes are on the crystal's structure and ground state.", "Another structure of this formula, one built by analogy with a form of BaSrSb₄, in space group P2/m, lies 129 meV per atom below the crystal."]}, "run_times": {"this_property": ["Our DFT code, r²SCAN single point with density of states, 2 runs (6 atoms, 7×7×7 k-mesh, 13×13×13 k-mesh for the density of states): 37 to 44 s each on 4 vCPUs (AMD EPYC).", "Of these, the runs added for the analysis of the shells (methods run: r²SCAN) used 2.9 vCPU-minutes.", "Of these, the runs added for the analysis of the Fermi level (methods run: r²SCAN) used 2.5 vCPU-minutes.", "A calculation may also rest on runs that weren't added for it."]}}